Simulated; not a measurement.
{"step": "MoO2I2* → MoO2I* + I*", "covered_by": "NH*, 14 in the cell, or 12.6 a nm²", "face": "Mo(321)", "about": "Part of a network of reactions for the thermal atomic layer deposition of Mo on itself. The slab was cut from the crystal at rev-vdW-DF2's lattice (a = 3.149 Å), and is 8.2 Å thick, with its lowest 45% of atoms held. It has narrow (110) terraces, between close-packed steps. In rev-vdW-DF2's tests of this slab with Cl, CO and an adatom, a finer k-mesh than the energies' moved an energy of adsorption by up to 0.02 eV (0.9%), a wider cell (where the site was the same) by 0.010 eV (0.5%), and more held layers by 0.007 eV (0.4%), where the percentages are of those energies' mean size.", "method": "Plane-wave PAW DFT in our DFT code. rev-vdW-DF2 made the structures and vibrations, from starts that learned potentials proposed, and r²SCAN+rVV10, optB88-vdW and RPBE are single points on those structures. optB88-vdW is close kin to rev-vdW-DF2, so their agreement shows little. RPBE has no dispersion, so it binds large fragments too weakly, to the slab and to each other. A star marks what is adsorbed. Energies are electronic, with no zero-point energy unless they say so. PET-MAD ran with D3 dispersion. The slab is Mo66, with its lowest 30 atoms held, in a cell of 1.11 nm² by 25 Å, with a dipole correction. Its k-mesh is 2×2 shifted for structures and 3×3 for energies, which are extrapolated from a Gaussian smearing of 0.2 eV. Each energy had a search for lower electronic states. rev-vdW-DF2's also tested for a magnet, and the other methods have spin only where it found one. In a bond or a structure the slab's atoms are marked (s) and the layer's (l), and z is from the slab's highest atom under the layer alone. Atoms count as bonded within 1.22 times the sum of their covalent radii plus 0.1 Å, and hollows of different stacking aren't told apart. Wavenumbers are with the slab held still, so by the reduced mass the stretch of a bond to one of its atoms is too low, by up to about half where that atom is much the lighter. The layer is held still too, so the stretch of a heavy atom's bond to one of its light atoms can be several times too low. The layer's copies are spectators, and whatever the equation names is added to them. Every structure has that same count, which stay whole on the slab but are arranged anew, and its energy is taken against the layer alone, as its own search arranged it, which needn't be the lowest way. What is added can squeeze the spectators into the rest of a small cell, which can cost more than on a wide face at this coverage. Only a metal atom that is added, bare or in a complex, may bond to spectators, and not if one of its ligands is their like. Any other bond to one counts as another species, and so as another step. Whether such a layer would form, or last at a process's temperature, isn't tested here. Each reactant and product is at its lowest found, in a cell of its own with the whole layer. But MoO2I2* was sought by landing the free molecule, so a lower form may lie behind a barrier. A path may pass through such a form, and the values still count from the given one.", "the_layer_alone_in_rev-vdW-DF2": {"copies_by_their_bonds": {"N to 3 Mo": 6, "N to 4 Mo": 6, "N to 2 Mo": 2}}, "search": "The learned potential PET-MAD began 18 scans and 40 guesses with the bonds half made, tried tops in 80 further arrangements of the spectators, and refined the lowest. DFT tried 2 of its lowest paths, and a lower one may exist. Moves between sites, of the spectators too, are taken to be faster than the step.", "known_errors": ["Against 15 barriers of small molecules on Ru, Rh, Ir and NiAl, derived from measurements (three are those of functionals that match molecular beams, one of them RPBE), the mean absolute error was 0.41 eV (46% of the mean size) in rev-vdW-DF2, 0.50 (55%) in r²SCAN+rVV10, 0.35 (39%) in optB88-vdW and 0.16 (18%) in RPBE. On average rev-vdW-DF2 put the 7 from the gas 0.56 eV (77%) too low, the 5 splittings on the surface 0.29 eV (31%) too low and the 3 recombinations 0.28 eV (22%) too high. In rev-vdW-DF2, 29 differences between them of over 0.2 eV (0.87 on average) were 58% off, and 86% had the right sign. So rev-vdW-DF2 missed our pass mark (0.2 eV and 25%, with differences under 50% off and 85% right in sign). RPBE met it. Trends between faces are barely tested. No measured case had a halogen, a precursor or a large ligand, or was on Mo or a silicide.", "In all 26 whole reactions that were checked against tabulated enthalpies (of metal halides, carbonyls and RuO₄), all four methods put the way from the gaseous precursor to the film too far uphill, by a mean 1.6 to 1.9 eV a molecule (47% to 57% of the mean size). Their spread doesn't show this error, and how it's shared among the steps is unknown.", "That check is of clean faces. Among spectators only two values were checked, water's binding among O on Ru and CO's barrier to burning among O on Rh (with 0.44 of a layer, against the measured 0.5), and the mean absolute error was 0.18 eV (20% of the mean size) in rev-vdW-DF2, 0.33 (37%) in r²SCAN+rVV10, 0.18 (21%) in optB88-vdW and 0.27 (30%) in RPBE. These are too few for a pass.", "A lower arrangement may exist. A fragment that is no step's reactant has seldom had such a start.", "Of 161 random states and tops on covered faces, a search twice as long from another seed found one lower by over 0.1 eV for 29 (18%), by 1.12 eV at most, and only a higher one for 25. It found one for 1 of the 2 that had none.", "In 14 random cases with no spin in the narrower cells, VASP's r²SCAN+rVV10 gave the saddles' heights over their two ends within 0.008 eV of this program's on average (1.0% of their mean size), and 0.04 eV at worst."], "outcome": "The top is a saddle that was converged on DFT's forces, with a negative curvature along its mode. DFT relaxations from its two sides gave the structures before and after it. Those could stop at 0.05 eV/Å, so either may be a shelf and no true minimum.", "top_above_the_reactants_eV": {"covered": {"rev-vdW-DF2": 0.44, "r²SCAN+rVV10": 0.52, "optB88-vdW": 0.42, "RPBE": 0.41, "range": "0.11 eV, 25% of their mean size (0.10 eV without RPBE)"}, "clean": {"rev-vdW-DF2": 0.19, "r²SCAN+rVV10": 0.18, "optB88-vdW": 0.2, "RPBE": 0.15}}, "top_above_the_free_molecule_eV": {"covered": {"rev-vdW-DF2": -3.63, "r²SCAN+rVV10": -4.13, "optB88-vdW": -3.72, "RPBE": -1.85, "range": "2.28 eV, 68% of their mean size (0.50 eV without RPBE)", "signs": "agree"}, "clean": {"rev-vdW-DF2": -6.87, "r²SCAN+rVV10": -7.64, "optB88-vdW": -6.7, "RPBE": -4.66}}, "rise_of_the_top_from_the_clean_face_eV": {"rev-vdW-DF2": 3.24, "r²SCAN+rVV10": 3.51, "optB88-vdW": 2.97, "RPBE": 2.81, "range": "0.70 eV, 22% of their mean size (0.54 eV without RPBE)", "signs": "agree"}, "entrance": "PET-MAD pressed the molecule through the layer onto the slab and lifted it off in several ways, and DFT relaxed only the highest point of the lowest one or two, with the height of its centre held and springs that keep its bonds from stretching far, which can raise it. A point whose layer then moved by over 0.8 Å is passed over, so the easiest way in may be lower. It lay 4.5 Å from the slab, and at -0.83 eV against the free molecule in rev-vdW-DF2. So no clear barrier over the gas was seen, but the potential may hide one further in. The layer moved by up to 0.3 Å in that relaxation, so a point further in may lie higher.", "rates": {"about": "By transition-state theory, at kT/h over the highest in free energy of the top and the two sides, with no tunnelling, diffusion or count of equivalent paths. Where two fragments meet, a constant is per site, and is to be multiplied by both coverages. The adsorbate's atoms vibrate harmonically on a rigid slab, with imaginary modes and those under 50 cm⁻¹ raised to that, which understates the entropy of what is loosely bound. They leave out the layer's own vibrations and the entropy of its arrangements. The products apart have no energy here, so no rise to them is counted.", "°C": [200, 300, 400], "forward": {"rev-vdW-DF2_zero_point_change_to_the_top_eV": -0.02, "rev-vdW-DF2_prefactor_over_the_top_at_300_°C_per_s": "5.2e+12", "log10_rate_constant_per_s": {"rev-vdW-DF2": [8.2, 9.0, 9.6], "r²SCAN+rVV10": [7.4, 8.3, 9.0], "optB88-vdW": [8.4, 9.2, 9.7], "RPBE": [8.5, 9.2, 9.8], "range": [1.1, 0.9, 0.8], "range_without_RPBE": [1.0, 0.9, 0.7]}}, "from_the_gas": {"about": "Of an ideal gas that is trapped at every collision, and then either leaves or takes this step, on 15 sites a nm². It assumes a free way to where the path begins, which may be a ready hole in the layer, so the real chance may be orders of magnitude lower.", "collisions_per_site_and_s_at_10_Pa": [4100.0, 3800.0, 3500.0], "log10_chance_per_collision_if_the_way_in_is_free": {"rev-vdW-DF2": [0.0, 0.0, 0.0], "r²SCAN+rVV10": [0.0, 0.0, 0.0], "optB88-vdW": [0.0, 0.0, 0.0], "RPBE": [0.0, 0.0, 0.0], "range": [0.0, 0.0, 0.0], "range_without_RPBE": [0.0, 0.0, 0.0]}}}, "in_rev-vdW-DF2": {"apart": {"MoO2I2*": "Mo to 2 Mo; I to 2 Mo; O to 2 Mo"}, "along_the_path": {"before": {"eV_against_the_top_on_the_structures_mesh": -0.44, "parting_Mo1–I2_Å": 2.87, "bonded": "Mo to 2 Mo; I to 2 Mo; O to 2 Mo"}, "top": {"eV_against_the_top_on_the_structures_mesh": 0.0, "parting_Mo1–I2_Å": 3.95, "bonded": "Mo to 1 Mo; I to 2 Mo; O to 1 Mo"}, "after": {"eV_against_the_top_on_the_structures_mesh": -0.27, "parting_Mo1–I2_Å": 4.75, "bonded": "Mo to 2 Mo; I to 2 Mo; O to 1 Mo"}}, "at_the_top": {"bonds_to_the_slab_Å": {"Mo1–Mo(s)": [2.55], "I2–Mo(s)": [2.84, 2.89], "O5–Mo(s)": [2.02]}, "own_bonds_Å": {"Mo1–I3": 2.72, "Mo1–O4": 1.7, "Mo1–O5": 1.87}, "bader_charge_e": -1.22, "bader_charges_e": {"Mo1": 1.52, "I2": -0.4, "I3": -0.48, "O4": -0.82, "O5": -1.04}, "work_function_eV": {"the_layer_alone": 3.3, "with_it": 4.34}, "wavenumbers_cm-1": "76i 33 50 61 66 89 112 126 154 169 234 288 315 624 930", "to_the_nearest_spectators_Å": ["I3–H(l) 2.75", "O5–N(l) 2.77", "O5–N(l) 2.86"], "structure_Å": "Mo1 0.00 0.00 2.38; I2 2.90 -2.68 2.46; I3 2.15 1.27 3.45; O4 -0.65 -1.34 3.21; O5 -1.30 1.18 1.75; Mo(s) -0.27 -0.44 -0.12; Mo(s) 1.65 -2.20 -0.04; Mo(s) 3.74 -4.12 0.10; Mo(s) -2.29 1.50 0.01; H(l) 4.02 1.83 1.52; N(l) -0.79 3.07 -0.21; N(l) -3.71 0.18 0.59"}}, "doubts": ["Some of these results are doubtful; see the notes after them."], "notes_on_the_results": {"doubts": ["On PET-MAD 8 of 56 starts of MoO2I2* broke up, so it may split where it reaches the slab, as most of those starts put it in a ready hole in the layer. Its state is only the lowest that stayed whole.", "On PET-MAD 84 of 112 starts of MoO2I2* on the clean face broke up, so it may split as it lands. Its state is only the lowest that stayed whole."]}, "run_times": ["a search for a fragment's layers with the learned potential PET-MAD (114 atoms): 2,376 s on 16 vCPUs (AMD EPYC).", "anneals by molecular dynamics, and relaxations with a learned potential, and not DFT (94 atoms): 99 s on one shared H100.", "relaxations with a learned potential, and not DFT (94 atoms): 1 s on one shared H100.", "rev-vdW-DF2 relaxation of a slab in our DFT code, 4 runs (94 atoms): 85 to 235 s each on 16 vCPUs (AMD EPYC).", "rev-vdW-DF2 single point on a slab in our DFT code, with a search for lower electronic states, 3 runs (94 to 99 atoms): 27 to 1,070 s each on 16 vCPUs (AMD EPYC, Intel Xeon).", "a search for a fragment's poses with the learned potential PET-MAD (71 atoms): 1,011 s on 16 vCPUs (AMD EPYC).", "a search for a step's saddles with the learned potential PET-MAD, 2 runs (71 to 99 atoms): 513 to 2,246 s each on 16 vCPUs (AMD EPYC).", "a search for a fragment's poses among spectators with the learned potential PET-MAD (99 atoms): 1,791 s on 16 vCPUs (Intel Xeon).", "rev-vdW-DF2 search for a saddle and its ends in our DFT code, with the learned potential PET-MAD choosing the steps (99 atoms): 1,045 s on 16 vCPUs (AMD EPYC).", "r²SCAN+rVV10 single point on a slab in our DFT code, with a search for lower electronic states, 2 runs (94 to 99 atoms): 226 to 250 s each on 16 vCPUs (AMD EPYC).", "optB88-vdW single point on a slab in our DFT code, with a search for lower electronic states, 2 runs (94 to 99 atoms): 75 to 203 s each on 16 vCPUs (AMD EPYC, Intel Xeon).", "RPBE single point on a slab in our DFT code, with a search for lower electronic states, 2 runs (94 to 99 atoms): 61 to 69 s each on 16 vCPUs (AMD EPYC, Intel Xeon).", "rev-vdW-DF2 force constants of an adsorbate by finite differences in our DFT code (99 atoms): 1,843 s on 16 vCPUs (Intel Xeon)."]}